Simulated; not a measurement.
{"formula": "Ba3AsP2", "space_group": "P-62m", "property": "spin–orbit splittings at the band edges", "method": {"name": "r²SCAN with spin–orbit coupling", "program": "dft", "known_error": "In our tests on 11 semiconductors with no atom heavier than tellurium, r²SCAN's split-off energies were typically 5% under the measured ones (in Carrier and Wei, arXiv:cond-mat/0403409), while its gaps are usually too narrow, and its spin splittings have had only one test against measurement (Sakano et al., arXiv:1205.3005)."}, "notes": ["The bands, and so the gap, were made self-consistent with spin–orbit coupling, with no atom moved."], "caution": "The crystal's structure or ground state is in some doubt; see the notes after the results.", "values": {"r²SCAN_gap_without_the_coupling_eV": 0.84, "r²SCAN_gap_with_the_coupling_eV": 0.81, "valence_top_at": "A", "conduction_bottom_at": "A", "valence_spin_splitting_meV": 0, "valence_spin_splitting_coefficient_α_eV_Å": "under 0.05", "conduction_spin_splitting_meV": 0, "conduction_spin_splitting_coefficient_α_eV_Å": "under 0.05"}, "structure": {"cell": {"a": 8.575, "c": 6.416}, "sites": [["Ba", "3f", 0.3094, 0, 0], ["Ba", "3g", 0.6349, 0, 0.5], ["As", "2e", 0, 0, 0.3091], ["P", "4h", "1/3", "2/3", 0.1799]], "relaxed_in": "r²SCAN+rVV10", "starting_structure": "a calculated one from the Open Quantum Materials Database"}, "ground_state": {"method": "r²SCAN+rVV10", "program": "dft", "energy_above_hull_meV_per_atom": 24, "magnetic_order": "none"}, "notes_on_the_results": {"notes": ["Without the coupling, neither edge is a threefold level that lies clear of the other bands, so no split-off energy is given.", "Spins at the valence edge: the band's two branches lie within 1 meV of each other. Near A they have no splitting that is linear in k, or one with a coefficient under 0.05 eV Å.", "Spins at the conduction edge: the band's two branches lie within 1 meV of each other. Near A they have no splitting that is linear in k, or one with a coefficient under 0.05 eV Å.", "The remaining notes are on the crystal's structure and ground state.", "At its size, the gap in r²SCAN+rVV10 is typically 20 to 40% too narrow, by our tests, and can be under half the real one."]}, "run_times": {"this_property": ["r²SCAN single point, 2 runs (12 atoms): 12 s (36 k-points) and 21 s (150 k-points) on 4 vCPUs (AMD EPYC).", "r²SCAN single point with band energies (12 atoms, 80 k-points, bands at 64 k-points): 21 s on 16 vCPUs (AMD EPYC).", "r²SCAN single point with band energies, 2 runs (12 atoms, 80 k-points, bands at 11 k-points): 22 to 29 s each on 4 vCPUs (AMD EPYC).", "r²SCAN+SOC single point with band energies (12 atoms, 80 k-points, with a search for the band edges over many further k-points): 51 s on 16 vCPUs (AMD EPYC).", "Together these used 25 vCPU-minutes."]}}